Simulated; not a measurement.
{"formula": "CeCu2Ge2", "space_group": "I4/mmm", "property": "a calculation that gave no result", "of": {"calculation": "magnetocrystalline anisotropy", "settings": {"functional": "r2SCAN", "self-consistent": false}}, "method": {"name": "magnetocrystalline anisotropy, for the crystal as relaxed in r²SCAN", "program": "dft"}, "notes": ["The remaining notes are on the crystal's structure and ground state.", "r²SCAN leaves the 4f electron of trivalent Ce at the Fermi level, which can make an insulator a metal. A partly filled 4f shell has several states in r²SCAN, and a calculation can end in one that is up to 0.1 eV per atom above the lowest.", "r²SCAN can give a metal moments that are too large, or that the real one lacks, and can choose the wrong order."], "caution": "The crystal's structure or ground state is in some doubt; see the notes after the results.", "structure": {"cell": {"a": 4.145, "c": 10.219}, "sites": [["Ce", "2a", 0, 0, 0], ["Cu", "4d", 0, 0.5, 0.25], ["Ge", "4e", 0, 0, 0.3769]], "relaxed_in": "r²SCAN", "starting_structure": "a calculated one from the Materials Project"}, "ground_state": {"method": "r²SCAN", "program": "dft", "energy_above_hull_meV_per_atom": 0, "magnetic_order": "antiferromagnetic"}, "notes_on_the_results": {"notes": ["The anisotropy is not settled, since the spins' response to spin–orbit coupling could not be solved.", "The remaining notes are on the crystal's structure and ground state.", "Learned potentials relaxed some other structures of this formula and put them higher, and DFT didn't calculate them, so one may still be lower."]}, "run_times": {"this_calculation": ["r²SCAN single point with force-theorem magnetic anisotropy, stopped by an error (10 atoms, 240 k-points, spin-polarised): 64 s on 16 vCPUs (AMD EPYC)."]}}